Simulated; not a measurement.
{"formula": "Hf2FeCo2", "space_group": "Immm", "property": "altermagnetism and spin splitting", "method": {"name": "r²SCAN", "program": "dft", "known_error": "Its classing of a given order agreed with a second analysis for all 137 antiferromagnets in our tests, so it is as sure as the calculated order and structure."}, "notes": ["The values leave out spin–orbit coupling.", "The remaining notes are on the crystal's structure and ground state.", "r²SCAN puts the magnetic metals Cr, Fe and Co too low in energy beside many of their compounds, so one that has been made can seem unstable, most of all where that element is among its competing phases.", "r²SCAN can give a metal moments that are too large, or that the real one lacks, and can choose the wrong order."], "caution": "The crystal's structure or ground state is in some doubt; see the notes after the results.", "structure": {"cell": {"a": 3.842, "b": 5.14, "c": 7.673}, "sites": [["Hf", "4i", 0, 0, 0.2966], ["Fe", "2b", 0, 0.5, 0.5], ["Co", "4g", 0, 0.2635, 0]], "relaxed_in": "r²SCAN", "starting_structure": "a calculated one from the Alexandria database"}, "values": {"is_altermagnet": false, "largest_spin_moment_within_a_sphere_μB": 2.73}, "ground_state": {"method": "r²SCAN", "program": "dft", "energy_above_hull_meV_per_atom": 126, "magnetic_order": "antiferromagnetic"}, "notes_on_the_results": {"notes": ["In the calculated order, spins are parallel out to 3.84 Å, and opposed in all of the Co–Fe pairs at 4.02 Å and in none at 4.25 Å. The real crystal's pattern can be another.", "It isn't an altermagnet, since a translation takes one spin's atoms to the other's, which makes the two spins' bands the same at every k-point. None of the orders that were searched is one.", "The remaining notes are on the crystal's structure and ground state.", "Against the structure on which the magnetic orders were first compared, the lowest one's relaxation strains the crystal by up to 2.8%."]}}